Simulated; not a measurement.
{"formula": "CsVF4", "space_group": "P2/c", "property": "orbital make-up of the electronic states", "method": {"name": "r²SCAN+U (U = 1 eV on V), with Löwdin's projections of the states", "program": "our DFT code", "known_error": "In our tests on eleven compounds of Cr to Ni, VASP's U, which acts on other orbitals than our DFT code's, gave the d states 1 to 9 points more of the valence edge, in one made the lowest empty state another band's, and moved the d states' centre up by up to 0.4 eV and the anion's p down by up to 0.6 in the five where those were compared, while another choice of orbitals often changes a share by 10 to 60% of itself."}, "notes": ["Our DFT code projects the states on free atoms' orbitals, made orthogonal by Löwdin's method, and our own script averages over energy, so counts and shares are approximate.", "A shell's centre is the mean energy of the middle 80% of its filled states, over all its element's atoms, and its marks are the means around their 10% and 90% points. Its count includes its share of the bonds, so a formally empty shell has one too.", "What a shell has below the lowest energy that is counted, as in the 2s bands of N, O and F, is left out, so its count can be short.", "Energies are from the valence-band top, and states are counted down to −12 eV, or −17 for Cs 5p. A shell may have gaps between its marks, so its centre is a mean and needn't be a level. Weight in a distant band can pull a mark far out, and the centre too.", "The U lowers the filled states of the shell that it acts on and raises the empty ones, so these figures depend on its size.", "The shares of the highest filled and the lowest empty state are means over any states that are degenerate with them. Those within 0.3 eV can differ, since a flatter band nearby can outweigh that state.", "The rest of the states lies in shells that aren't named, such as most elements' outer s, or in no orbital, as between the atoms. Most metals' empty p shells aren't projected on, so their neighbours' counts and shares take in part of that weight.", "The empty d shell of Cs isn't projected on, so the other atoms' shares take in part of that weight.", "These states are calculated without spin–orbit coupling, which would split Cs 5p.", "The remaining notes are on the crystal's structure and ground state.", "In our tests on five chlorides and bromides, the gap in r²SCAN with a U was up to 1.5 eV too narrow. We have tested no fluoride, whose gap may be several eV too narrow.", "r²SCAN+U can choose the wrong magnetic order, or give one to a crystal that really has none.", "With a U, an order of the d orbitals can distort a crystal far more than it really does."], "caution": "The crystal's structure or ground state is in some doubt; see the notes after the results.", "structure": {"cell": {"a": 7.757, "b": 6.568, "c": 10.971, "beta": 134.73}, "sites": [["Cs", "2e", 0, 0.4513, 0.25], ["Cs", "2f", 0.5, 0.5194, 0.25], ["V", "2a", 0, 0, 0], ["V", "2d", 0.5, 0, 0], ["F", "4g", 0.014, 0.2845, 0.9848], ["F", "4g", 0.2066, 0.0284, 0.2451], ["F", "4g", 0.2952, 0.0439, 0.5402], ["F", "4g", 0.4552, 0.2841, 0.987]], "relaxed_in": "r²SCAN+U (U = 1 eV on V)", "starting_structure": "a calculated one from the Materials Project"}, "values": {"filled_shells": {"Cs 5p": {"electrons_per_atom": 6.0, "centre_eV": -7.38, "lower_mark_eV": -8.0, "upper_mark_eV": -5.9}, "V 3d": {"electrons_per_atom": 2.9, "centre_eV": -2.33, "lower_mark_eV": -6.2, "upper_mark_eV": 0.0}, "F 2p": {"electrons_per_atom": 5.7, "centre_eV": -4.61, "lower_mark_eV": -6.3, "upper_mark_eV": -3.5}}, "shares_within_0.3_eV_of_the_valence_band_top_percent": {"V 3d": 80, "F 2p": 18, "the rest": 2}, "shares_within_0.3_eV_of_the_conduction_band_bottom_percent": {"V 3d": 87, "F 2p": 12, "the rest": 2}, "shares_of_the_highest_filled_state_percent": {"V 3d": 79, "F 2p": 20, "the rest": 2}, "shares_of_the_lowest_empty_state_percent": {"V 3d": 87, "F 2p": 11, "the rest": 2}}, "ground_state": {"method": "r²SCAN+U", "program": "our DFT code", "energy_above_hull_meV_per_atom": 0, "magnetic_order": "antiferromagnetic", "kind_of_order_is_decided_in_this_method": false}, "notes_on_the_results": {"notes": ["The highest energy at which Cs 5p holds most of the states is −6.94 eV, with no empty range between that and the next filled states.", "The remaining notes are on the crystal's structure and ground state.", "The crystal's structure is within 0.1 Å of space group Pmmn.", "The crystal's relaxation began in space group Pmmn with 24 atoms in the primitive cell, and didn't keep that symmetry.", "The magnetic order is undecided, since the lowest states are too close to rank with confidence.", "The electrons with a U may settle in several states, and this is the lowest that a search found in this cell."]}, "run_times": {"this_property": ["Our DFT code, r²SCAN+U single point with density of states (48 atoms, 48 k-points, 245-point k-mesh for the density of states, spin-polarised): 7.2 min on 16 vCPUs (AMD EPYC)."]}}